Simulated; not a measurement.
{"formula": "YCuMg14O16", "space_group": "P4/mmm", "property": "band gap", "method": {"name": "HSE06, without phonons or spin–orbit coupling, but for the values that name the coupling", "program": "dft", "known_error": "In our tests on 80 compounds of Cu or Ag, HSE06 missed the measured gap by 0.35 eV on average, and was usually too narrow."}, "notes": ["Whether the gap is direct is left open, since the calculated cell is nearly 16 copies of a smaller one, whose bands it folds together.", "The remaining notes are on the crystal's structure and ground state.", "r²SCAN binds monovalent Cu in oxides too weakly against divalent Cu and the metal, by about 0.1 eV for each Cu atom in our test against measurement. So it makes Cu₂O unstable against CuO and Cu, though the real one is stable."], "caution": "The crystal's structure or ground state is in some doubt; see the notes after the results.", "structure": {"cell": {"a": 8.586, "c": 4.268}, "sites": [["Y", "1a", 0, 0, 0], ["Cu", "1c", 0.5, 0.5, 0], ["Mg", "2f", 0, 0.5, 0], ["Mg", "4j", 0.2619, 0.2619, 0], ["Mg", "4m", 0.2652, 0, 0.5], ["Mg", "4o", 0.2563, 0.5, 0.5], ["O", "1b", 0, 0, 0.5], ["O", "1d", 0.5, 0.5, 0.5], ["O", "2e", 0, 0.5, 0.5], ["O", "4k", 0.2495, 0.2495, 0.5], ["O", "4l", 0.2577, 0, 0], ["O", "4n", 0.2347, 0.5, 0]], "relaxed_in": "r²SCAN", "starting_structure": "a calculated one from the Alexandria database"}, "values": {"band_gap_eV": 2.19, "gap_type": null, "least_direct_gap_eV": null, "band_gap_with_spin_orbit_eV": 2.18}, "ground_state": {"method": "r²SCAN", "program": "dft", "energy_above_hull_meV_per_atom": 105, "band_gap_eV": 0.82, "magnetic_order": "none"}, "notes_on_the_results": {"notes": ["The gap with spin–orbit coupling is HSE06's, less the 0.01 eV that the coupling takes from the gap in r²SCAN on this structure.", "The remaining notes are on the crystal's structure and ground state.", "Learned potentials relaxed some other structures of this formula and put them higher, and DFT didn't calculate them, so one may still be lower."]}, "run_times": {"this_property": ["HSE06 single point (32 atoms, 64 k-points): 40 s on 16 vCPUs (AMD EPYC).", "r²SCAN+SOC single point with band energies (32 atoms, 72 k-points, with a search for the band edges over many further k-points): 23 s on 16 vCPUs (AMD EPYC).", "Together these used 17 vCPU-minutes.", "Of these, the runs added for a study of the band edges with spin–orbit coupling (methods run: r²SCAN+SOC) used 6.1 vCPU-minutes.", "A calculation may also rest on runs that weren't added for it."]}}